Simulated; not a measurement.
{"formula": "MoCoNi2", "space_group": "Cmcm", "property": "orbital make-up of the electronic states", "method": {"name": "r²SCAN, with Löwdin's projections of the states", "program": "our DFT code", "known_error": "In our tests on 61 crystals, our DFT code and VASP agreed within 0.05 eV on a centre and 1 point on a share nine times in ten, but another choice of orbitals often changes a share by 10 to 60% of itself, and typically moves a centre by 0.1 eV, or by 0.3 for an early metal's d and 0.7 for a metal's p."}, "notes": ["Our DFT code projects the states on free atoms' orbitals, made orthogonal by Löwdin's method, and our own script averages over energy, so counts and shares are approximate.", "A shell's centre is the mean energy of the middle 80% of its filled states, over all its element's atoms, and its marks are the means around their 10% and 90% points. Its count includes its share of the bonds, so a formally empty shell has one too.", "Energies are from the Fermi level, and states are counted down to −12 eV, or −17 for Mo 4d. A shell may have gaps between its marks, so its centre is a mean and needn't be a level. Weight in a distant band can pull a mark far out, and the centre too.", "Densities of states are of both spins, and are converged to about 5%, except beside narrow peaks and in dips. Those at the Fermi level are averaged over about 0.1 eV, so beside a steep edge they take in its tail.", "The rest of the states lies in shells that aren't named, such as most elements' outer s, or in no orbital, as between the atoms. Most metals' empty p shells aren't projected on, so their neighbours' counts and shares take in part of that weight.", "The remaining notes are on the crystal's structure and ground state.", "r²SCAN puts the magnetic metals Cr, Fe and Co too low in energy beside many of their compounds, so one that has been made can seem unstable, most of all where that element is among its competing phases.", "r²SCAN can give a metal moments that are too large, or that the real one lacks, and can choose the wrong order."], "values": {"filled_shells": {"Mo 4d": {"electrons_per_atom": 5.4, "centre_eV": -3.46, "lower_mark_eV": -5.5, "upper_mark_eV": -0.9}, "Co 3d": {"electrons_per_atom": 7.8, "centre_eV": -2.72, "lower_mark_eV": -4.7, "upper_mark_eV": -1.0}, "Ni 3d": {"electrons_per_atom": 8.8, "centre_eV": -2.5, "lower_mark_eV": -4.4, "upper_mark_eV": -1.0}}, "states_at_the_fermi_level_per_eV_per_atom": 0.74, "mean_states_per_eV_per_atom_in_ranges_from_the_fermi_level": {"−1.5 to 0 eV": 1.11, "−0.3 to 0 eV": 0.83, "0 to 0.3 eV": 0.99, "0 to 1.5 eV": 1.11}, "shares_at_the_fermi_level_percent": {"Ni 3d": 40, "Mo 4d": 34, "Co 3d": 19, "the rest": 7}, "states_at_the_fermi_level_per_eV_per_atom_of_its_element": {"Mo 4d": 0.99, "Co 3d": 0.56, "Ni 3d": 0.6}}, "structure": {"cell": {"a": 5.007, "b": 8.899, "c": 4.163}, "sites": [["Mo", "4c", 0, 0.173, 0.25], ["Co", "4c", 0, 0.6679, 0.25], ["Ni", "8g", 0.2469, 0.4222, 0.25]], "relaxed_in": "r²SCAN", "starting_structure": "a calculated one from the Alexandria database"}, "ground_state": {"method": "r²SCAN", "program": "our DFT code", "energy_above_hull_meV_per_atom": 71, "magnetic_order": "antiferromagnetic"}, "notes_on_the_results": {"notes": ["Within 1.5 eV of the Fermi level the density of states, per eV and atom and averaged over about 0.1 eV, is highest (2.27) at the lower end of that range. Within 1.5 eV of the Fermi level it is lowest (0.61) at −0.45 eV."]}, "run_times": {"this_property": ["Our DFT code, r²SCAN single point with density of states (16 atoms, 252 k-points, 1,664-point k-mesh for the density of states, spin-polarised): 88 s on 16 vCPUs (AMD EPYC)."]}}